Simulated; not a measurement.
{"formula": "La3Mg2Sb3O14", "space_group": "R-3m", "property": "surface energy and band edges", "of": {"face": "(2 1 -3 1)", "terminations": ["O, with O at 0.17 Å and La2MgSbO4 at 0.44 Å beneath it as cut", "O, with O at 0.13 Å and O at 0.48 Å beneath it as cut"]}, "method": {"name": "r²SCAN on a slab", "program": "dft"}, "notes": ["The cut parts a slightly buckled plane of atoms, and a face that ends in the whole plane can have very different values.", "The cut breaks 7.6 La–O (2.38 to 2.56 Å), 5.1 Sb–O (2.01 Å) and 2.5 Mg–O (2.12 Å) bonds per nm², besides 2.5 Mg–O (2.63 Å) contacts, for the two new faces together.", "The slab's two sides differ, so its energy and stress are their means, and any pair of numbers is in the order of the terminations.", "The slab is bare and stoichiometric. A learned potential (PET-OMat) chose its cut.", "The values leave out spin–orbit coupling.", "The remaining notes are on the crystal's structure and ground state.", "The gap in r²SCAN is typically 20 to 30% too narrow, by our tests."], "caution": "Some of these results are doubtful; see the notes after them.", "structure": {"cell": {"a": 7.497, "c": 17.744}, "sites": [["La", "9d", 0.5, 0, 0.5], ["Mg", "3a", 0, 0, 0], ["Mg", "3b", 0, 0, 0.5], ["Sb", "9e", 0.5, 0, 0], ["O", "6c", 0, 0, 0.111], ["O", "18h", 0.1327, 0.8673, 0.687], ["O", "18h", 0.1422, 0.8578, 0.4413]], "relaxed_in": "r²SCAN", "starting_structure": "a calculated one from the Open Quantum Materials Database", "slab": {"atoms": 176, "thickness_A": 19.4, "surface_cell": {"a": 7.33, "b": 16.46, "gamma": 79.0}}}, "values": {"mean_surface_energy_J_per_m2": null, "ionisation_energy_eV": null, "electron_affinity_eV": null}, "ground_state": {"method": "r²SCAN", "program": "dft", "energy_above_hull_meV_per_atom": 7, "magnetic_order": "none"}, "notes_on_the_results": {"notes": ["As cut, the slab has an electric field inside, from a polar cut or from charge that passes between its sides, and it wasn't relaxed. Another termination of this face needn't have one. Such a field tilts a slab's levels, and makes its energy depend on its thickness. So its figures are unreliable, and none is given as a value.", "The remaining notes are on the crystal's structure and ground state.", "The crystal lies 7 meV per atom above another structure of this formula, one from our own calculations in space group Cm."], "on_the_method": {"known_error": "None applies, since it gives no value."}}, "run_times": {"this_property": ["The learned potential PET-OMat, first guess at the structure, which DFT may not use (22 atoms): 9 s on 4 vCPUs (AMD EPYC).", "The learned potential PET-OMat, screening and relaxations of candidate slabs, 6 runs (at most 128 atoms): from 2.3 min (1 face) to 18 min (12 faces) on 16 vCPUs (AMD EPYC), summing to 39 min.", "r²SCAN single point, 28 runs: from 7 s (44 atoms, 24 k-points) to 19 min (176 atoms, 32 k-points, cell with vacuum) on 16 vCPUs, summing to 2.4 h.", "r²SCAN single point, 4 runs (22 atoms): from 34 s (42 k-points) to 57 s (60 k-points) on 4 vCPUs (Intel Xeon), summing to 2.7 min.", "r²SCAN single point, 2 runs (176 atoms, 30 k-points, cell with vacuum): 5.0 to 11 min each on 32 vCPUs.", "r²SCAN relaxation in a fixed cell, 3 runs (cell with vacuum): from 3.5 min (110 atoms, 3 k-points, 18 steps) to 11 min (176 atoms, 15 k-points, 8 steps) on 16 vCPUs, summing to 18 min.", "r²SCAN single point with band energies (22 atoms, 3×3×3 k-mesh, bands at 1 k-point): 15 s on 4 vCPUs (Intel Xeon).", "HSE06 single point with band energies (22 atoms, 3×3×3 k-mesh, bands at 1 k-point): 19 s on 16 vCPUs (AMD EPYC).", "Together these used 62 vCPU-hours.", "These runs were for 10 cuts of its faces together."]}}